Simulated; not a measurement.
{"what": "the Zn 2p, Ga 2p, Al 2p and O 1s XPS lines at a defect", "defect": "a vacancy of O", "place": "1.0 Å into the amorphous InGaZn₄O₇ from interface 1, amorphous InGaZn₄O₇ under amorphous Al₂O₃", "stack": "amorphous Al₂O₃ on amorphous InGaZn₄O₇", "series": ["XPS lines: the O vacancy in a stack of amorphous Al₂O₃ on amorphous InGaZn₄O₇, by its depth at interface 1, amorphous InGaZn₄O₇ under amorphous Al₂O₃"], "model": "The clean cell has 273 atoms and is 11.0 × 11.0 Å in the plane. It repeats 14 Å of amorphous InGaZn₄O₇ and 11 Å of amorphous Al₂O₃, with no vacuum. The periodic stack has 14 Å of amorphous InGaZn₄O₇ and 11 Å of amorphous Al₂O₃, with two abrupt interfaces and no hydrogen. Both glasses were melted and quenched together, with walls to keep their cations from mixing, on the learned potential NEP89, and then annealed on the learned potential PET-MAD, while a restraint kept the layers from polarising along the normal. This one was chosen from 10 that r²SCAN relaxed, by their energies, gaps, built-in fields and odd coordinations. r²SCAN aged it by keeping whichever of 490 local disturbances lowered it, and relaxed its atoms and its period at a fixed area. The disorder of so small a cell leaves a built-in field of about 0.6 V/nm in the amorphous Al₂O₃, in r²SCAN. It is one model of many possible local structures.", "method": "XPS binding energies by ΔSCF in VASP 6.6.1, with plane waves to 420 eV and PAW potentials, in the screened hybrid HSE06, the meta-GGA r²SCAN and the GGA PBEsol, each self-consistent. A binding energy is the total energy with one core electron taken from one atom, less the ground state's, with the atoms held. The valence electrons relax about the hole. The hole is spherical and has no spin, and the other core electrons are frozen, so there are no multiplets, spin–orbit splittings, satellites or widths. The structures were relaxed beforehand in our DFT code's HSE06. The runs have the one k-point (¼, ¼, ¼). The electron leaves the cell, and the hole's periodic images are removed by this study's own solution of Komsa and Pasquarello's model, with the layers' calculated optical permittivities. That leaves a lone hole at its nearest interface, with the thick layer on each side going on for ever, and with any layer of under 8.5 Å between them as it is. No layer has free carriers. The defect has the lowest form that a search found near its site, from starts that were built by rule or proposed by learned potentials. It's named as it was built, and its bonds show what it became. Only a few of the added and near atoms have a hole. Most near ones were picked for a bond to an added atom or for the largest change of their potential in our DFT code, so they aren't typical. Each charge has the spin that a search for lower electronic states found in our DFT code, and keeps it with the hole. Of the charges that stayed at the defect, those given are up to three that HSE06 has lowest as the Fermi level crosses the upper half of the gap of amorphous InGaZn₄O₇, with the one at its top, and the neutral one of a bare O vacancy. None under −4 was tried, and those over +4 only for some impurities and added protons. The defect's own images are removed by that model too, with static permittivities, and its cell is lined up with the clean stack at the far atoms. The PAW files are Al_GW, Ga_d, In_d, O and Zn. VASP's warning from BRMIX comes once, as a charged cell's run starts from neutral atoms' densities, and is harmless there. Where mixing didn't settle, a run went on by direct minimisation, and any error from FEXCP is that first try's.", "known_errors": "Against measurements, this study's HSE06 values (r²SCAN's at metals) were off on average by 0.32 eV (28.4%) in 55 shifts of atoms at interfaces or defects (with the right sign in 50 of the 51 of 0.3 eV or more), 0.33 eV (12.1%) in 16 shifts between layers (with the right sign in 16 of the 16 of 0.3 eV or more) and 0.42 eV (42% of a typical shift of 1 eV) in 38 lines counted from another element's or from a metal's Fermi level. Our marks are 25% with nine right signs in ten for each of the first two groups, and 0.5 eV for the third. By those, the first misses. Without GeO₂'s values, whose miss led us to change Ge's PAW file, the first group was 0.29 eV (26.6%) off, and the first misses. 49 more measured values have no calculated one. A measured peak's assignment to a bonding is itself often inferred, and some were measured on another shell, as Ga's and Ge's 3d. Of the shifts in the first two groups, Ga's 6 were 0.39 eV (55%) off, too small; O's 12 were 0.50 eV (32.1%) off. As a test of the frozen core, HSE06's shifts between gas molecules were set against all-electron ΔSCF in PySCF: Zn 2p was, on average over 2 shifts, 0.07 eV (5%) too small; Ga 2p was, on average over 2 shifts, 0.08 eV (5%) too large; Al 2p was, on average over 2 shifts, 0.15 eV (12%) off; O 1s was, on average over 15 shifts, 0.02 eV (1%) off. In r²SCAN, a cell of twice the area moved six shifts in three clean stacks by up to 0.04 eV (4% of a shift of 1 eV), and a 4 × 4 mesh of k-points by up to 0.01. A shift between two layers includes this model's interface dipole. Its error can only be judged from the band offsets, which have the functional's own error too. Over this study's defects the size checks average 0.02, 0.03 and 0.07 eV at charges 0, ±1 and ±2 (about 9, 3 and 6% of the initial-state changes), though far-reaching forms have none. At ±3 and ±4, where few have one, the correction for the defect's images averages 0.4 eV (25%). No higher charge has one, so those are the least sure. ", "notes": ["With the defect in charge +2, 4 bonds beyond the defect's own atoms have formed or broken, so the changes include a rearrangement of the stack.", "With the defect in charge 0, Al185 lies 1.4 Å from its own site in the clean stack; 12 bonds beyond the defect's own atoms have formed or broken, so the changes include a rearrangement of the stack."], "conventions": "A shift is positive where the binding energy is higher, and counts from a layer's mean line in the clean stack: Zn 2p, Ga 2p and O 1s from that of the amorphous InGaZn₄O₇ and Al 2p and O 1s from that of the amorphous Al₂O₃. A mean line is that of the layer's regular inner atoms, with their mean initial state and the mean screening of up to three of them. A shift's initial-state part is that of the core's Kohn–Sham level in the ground state, and its final-state part is the rest, which comes from how the hole is screened. Where both layers have an element, each atom's shift counts from the layer in which it lies. No shift between the two layers is given, since this model's interface dipole is probably far from a real stack's. Each binding energy is calculated as a difference from the same line in a gas, and put on an absolute scale by the measured Zn 2p₃/₂ at 1029.1 eV in Zn (as given in J. Chem. Phys., 68, 696, 1978), Al 2p at 79.33 eV in Al(C₅H₇O₂)₃ (as given in Schaaf, Lawrence Berkeley Laboratory preprint LBL-4176, 1975, on an old scale that is probably about 0.2 eV low) and O 1s at 539.9 eV in H₂O (as given in Huang, J. Chem. Theory Comput., 20, 7990, 2024). A shift uses no measured value. The valence edge of amorphous InGaZn₄O₇ is its bulk's, at the layer's middle in the clean stack, in each functional's own bands, and a crystal's includes spin–orbit coupling. Its distance from this cell's last filled level is our DFT code's, with r²SCAN's for PBEsol. A measurement from the Fermi level is higher by that level's height over the edge. An IAO charge is an atom's charge in our DFT code's intrinsic atomic orbitals, in HSE06, without the hole. Atoms keep their numbers in the clean stack. A depth counts from the plane that divides two layers, which an interface's own atoms can lie on either side of. Interface 1 is amorphous InGaZn₄O₇ under amorphous Al₂O₃. Interface 2 is amorphous InGaZn₄O₇ over amorphous Al₂O₃. Added atoms follow the last. A change is an atom's binding energy with the defect, less its own in the clean stack. Places in Å count from the defect's centre, with z across the layers. In the model of the images the defect is three Gaussian charges of either sign, at that centre and 4 Å above and below it, which add up to its own and are fitted to the far atoms' levels.", "mean_lines_of_the_clean_stack": [{"line": "Ga 2p", "layer": "amorphous InGaZn₄O₇", "inner_atoms": 6, "of_which_a_hole_counts_in_the_mean": 3, "shift_eV": "the zero", "Ga 2p binding energy from the valence edge of amorphous InGaZn₄O₇, less that of gaseous GaCl₃ from the vacuum, eV": {"HSE06": -11.01, "r²SCAN": -10.28, "PBEsol": -10.06}, "standard_deviation_of_their_initial_state_shifts_in_PBEsol_eV": 0.23, "slope_of_the_layer's_initial_state_shifts_along_z_in_PBEsol_eV_per_nm": -0.35, "part of the line that is screening by the other layers, in the continuum model, eV": 0.04}, {"line": "Zn 2p", "layer": "amorphous InGaZn₄O₇", "inner_atoms": 23, "of_which_a_hole_counts_in_the_mean": 3, "shift_eV": "the zero", "Zn 2p₃/₂ binding energy from the valence edge of amorphous InGaZn₄O₇, eV": {"HSE06": 1019.21, "r²SCAN": 1019.88, "PBEsol": 1019.96}, "standard_deviation_of_their_initial_state_shifts_in_PBEsol_eV": 0.23, "slope_of_the_layer's_initial_state_shifts_along_z_in_PBEsol_eV_per_nm": -0.35, "part of the line that is screening by the other layers, in the continuum model, eV": 0.03}, {"line": "O 1s", "layer": "amorphous InGaZn₄O₇", "inner_atoms": 42, "of_which_a_hole_counts_in_the_mean": 3, "shift_eV": "the zero", "O 1s binding energy from the valence edge of amorphous InGaZn₄O₇, eV": {"HSE06": 527.95, "r²SCAN": 528.76, "PBEsol": 529.07}, "standard_deviation_of_their_initial_state_shifts_in_PBEsol_eV": 0.35, "slope_of_the_layer's_initial_state_shifts_along_z_in_PBEsol_eV_per_nm": -0.35, "part of the line that is screening by the other layers, in the continuum model, eV": 0.03}, {"line": "Al 2p", "layer": "amorphous Al₂O₃", "inner_atoms": 26, "of_which_a_hole_counts_in_the_mean": 3, "shift_eV": "the zero", "Al 2p binding energy on a scale that puts the mean O 1s line of the amorphous Al₂O₃ at 531 eV, eV": {"HSE06": 74.61, "r²SCAN": 74.56, "PBEsol": 74.47}, "standard_deviation_of_their_initial_state_shifts_in_PBEsol_eV": 0.28, "slope_of_the_layer's_initial_state_shifts_along_z_in_PBEsol_eV_per_nm": 0.39, "part of the line that is screening by the other layers, in the continuum model, eV": -0.05}, {"line": "O 1s", "layer": "amorphous Al₂O₃", "inner_atoms": 34, "of_which_a_hole_counts_in_the_mean": 3, "shift_eV": "the zero", "standard_deviation_of_their_initial_state_shifts_in_PBEsol_eV": 0.35, "slope_of_the_layer's_initial_state_shifts_along_z_in_PBEsol_eV_per_nm": 0.39, "part of the line that is screening by the other layers, in the continuum model, eV": -0.05}], "the_same_atoms_in_the_clean_stack": [{"atom": "Zn34", "place": "at interface 1", "bonds_angstrom": {"O203": 1.957, "O255": 1.977, "O215": 2.06, "O222": 2.096, "O248": 2.294}, "iao_charge": 1.54, "Zn 2p shift, eV": {"HSE06": 0.23, "PBEsol": 0.23}, "parts_of_PBEsol's_shift_eV": {"initial_state": -0.02, "final_state": 0.25}}, {"atom": "Ga5", "place": "2.7 Å into the amorphous InGaZn₄O₇ from interface 1", "bonds_angstrom": {"O74": 1.83, "O143": 1.845, "O259": 1.861, "O248": 1.943}, "iao_charge": 1.02, "Ga 2p shift, eV": {"HSE06": 0.28, "r²SCAN": 0.3, "PBEsol": 0.31}, "parts_of_PBEsol's_shift_eV": {"initial_state": 0.28, "final_state": 0.03}}, {"atom": "Al185", "place": "0.7 Å into the amorphous InGaZn₄O₇ from interface 1", "bonds_angstrom": {"O203": 1.7, "O197": 1.735, "O116": 1.803, "O248": 1.891}, "iao_charge": 1.28, "parts_of_PBEsol's_shift_eV": {"initial_state": 0.06, "final_state": -0.24}}, {"atom": "O94", "place": "0.7 Å into the amorphous Al₂O₃ from interface 1", "bonds_angstrom": {"Al163": 1.768, "Al157": 1.778, "Zn48": 1.976}, "bond_angles_degrees": [110, 113, 137], "iao_charge": -1.0, "O 1s shift, eV": {"HSE06": 0.2}, "parts_of_PBEsol's_shift_eV": {"initial_state": 0.47}}, {"atom": "O74", "place": "4.2 Å into the amorphous InGaZn₄O₇ from interface 1", "bonds_angstrom": {"Ga5": 1.83, "Zn46": 1.98, "Zn49": 1.996, "Zn23": 2.169}, "iao_charge": -1.14, "O 1s shift, eV": {"HSE06": 0.45, "r²SCAN": 0.48, "PBEsol": 0.48}, "parts_of_PBEsol's_shift_eV": {"initial_state": 0.23, "final_state": 0.25}}], "with_the_defect": [{"charge": "+2", "net_spin_moment_mu_B": 0, "Fermi levels at which our DFT code's HSE06 has it lowest of the charges that stayed at the defect, in eV over the valence edge of amorphous InGaZn₄O₇ where that layer comes nearest, in a gap of 2.47 eV": [0.0, 2.47], "place": "1.0 Å into the amorphous InGaZn₄O₇ from interface 1", "new_bonds_angstrom": {"Ga4–O104": 1.9, "Ga5–O112": 1.9, "O94–Al185": 1.94}, "broken_bonds_angstrom": {"Ga9–O104": 2.85, "In13–O112": 3.15, "Zn24–O104": 3.2, "Zn48–O94": 2.56}, "atoms_with_a_hole": [{"atom": "Zn34", "which": "2.1 Å from the defect's centre", "place": "0.1 Å into the amorphous Al₂O₃ from interface 1", "bonds_angstrom": {"O203": 1.907, "O222": 2.009, "O215": 2.056, "O255": 2.147}, "iao_charge": 1.53, "Zn 2p shift, eV": {"HSE06": 1.36, "r²SCAN": 1.3, "PBEsol": 1.23}, "parts_of_PBEsol's_shift_eV": {"initial_state": 0.95, "final_state": 0.28}, "change_eV": {"HSE06": 1.14, "r²SCAN": 1.04, "PBEsol": 1.0}, "parts_of_PBEsol's_change_eV": {"initial_state": 0.97, "final_state": 0.03}}, {"atom": "Ga5", "which": "3.0 Å from the defect's centre", "place": "3.5 Å into the amorphous InGaZn₄O₇ from interface 1", "bonds_angstrom": {"O143": 1.826, "O259": 1.837, "O74": 1.863, "O112": 1.899}, "iao_charge": 0.97, "Ga 2p shift, eV": {"HSE06": 0.34, "r²SCAN": 0.34, "PBEsol": 0.34}, "parts_of_PBEsol's_shift_eV": {"initial_state": 0.38, "final_state": -0.04}, "change_eV": {"HSE06": 0.05, "r²SCAN": 0.04, "PBEsol": 0.03}, "parts_of_PBEsol's_change_eV": {"initial_state": 0.1, "final_state": -0.07}}, {"atom": "Al185", "which": "3.1 Å from the defect's centre", "place": "0.3 Å into the amorphous InGaZn₄O₇ from interface 1", "bonds_angstrom": {"O203": 1.704, "O197": 1.72, "O116": 1.773, "O94": 1.941}, "iao_charge": 1.32, "parts_of_PBEsol's_shift_eV": {"initial_state": 0.51}, "change_eV": {"HSE06": 0.5, "r²SCAN": 0.48, "PBEsol": 0.46}, "parts_of_PBEsol's_change_eV": {"initial_state": 0.45, "final_state": 0.01}}, {"atom": "O94", "which": "5.0 Å from the defect's centre", "place": "0.6 Å into the amorphous Al₂O₃ from interface 1", "bonds_angstrom": {"Al157": 1.847, "Al163": 1.849, "Al185": 1.941}, "bond_angles_degrees": [88, 114, 139], "iao_charge": -0.92, "O 1s shift, eV": {"HSE06": 1.39, "r²SCAN": 1.32, "PBEsol": 1.24}, "parts_of_PBEsol's_shift_eV": {"initial_state": 1.66, "final_state": -0.42}, "change_eV": {"HSE06": 1.19, "r²SCAN": 1.14, "PBEsol": 1.06}, "parts_of_PBEsol's_change_eV": {"initial_state": 1.19, "final_state": -0.13}}, {"atom": "O74", "which": "3.3 Å from the defect's centre", "place": "4.2 Å into the amorphous InGaZn₄O₇ from interface 1", "bonds_angstrom": {"Ga5": 1.863, "Zn46": 1.995, "Zn49": 2.004, "Zn23": 2.106}, "iao_charge": -1.15, "O 1s shift, eV": {"HSE06": 0.57, "r²SCAN": 0.58, "PBEsol": 0.57}, "parts_of_PBEsol's_shift_eV": {"initial_state": 0.38, "final_state": 0.19}, "change_eV": {"r²SCAN": 0.1, "PBEsol": 0.1}, "parts_of_PBEsol's_change_eV": {"initial_state": 0.16, "final_state": -0.06}}], "near_atoms_angstrom": {"Zn34": [-1.07, 1.47, 1.04], "O203": [-2.3, 0.02, 1.14], "O215": [0.75, 2.41, 1.28], "O259": [1.01, 2.26, -1.59], "O114": [1.61, -1.97, 1.49], "Ga5": [-0.3, 1.43, -2.58], "Al185": [-2.56, -1.58, 0.62], "O143": [-1.96, 1.58, -1.83], "O77": [2.98, 0.93, -0.27], "O197": [-2.62, -1.49, -1.09], "O81": [1.49, -2.23, -1.77], "Ga4": [2.45, 1.53, 1.42], "O74": [-0.02, -0.27, -3.28], "O116": [-1.44, -2.76, 1.31], "Al180": [-2.79, 2.13], "O222": [-0.99, 1.63, 3.04], "O115": [2.37, 2.76], "O94": [-3.97, -2.57, 1.53]}, "PBEsol's initial-state changes of the near atoms' lines, with no hole, eV": {"Zn34 2p": 0.97, "O203 1s": 1.06, "O215 1s": 0.67, "O259 1s": 0.2, "O114 1s": 0.03, "Ga5 2p": 0.1, "Al185 2p": 0.45, "O143 1s": 0.46, "O77 1s": 0.34, "O81 1s": 0.24, "Ga4 2p": 0.19, "O74 1s": 0.16, "O116 1s": 0.11, "Al180 2p": 0.1, "O222 1s": 0.63}}, {"charge": "0", "net_spin_moment_mu_B": 0, "Fermi levels at which our DFT code's HSE06 has it lowest of the charges that stayed at the defect, in eV over the valence edge of amorphous InGaZn₄O₇ where that layer comes nearest, in a gap of 2.47 eV": "none", "place": "1.0 Å into the amorphous InGaZn₄O₇ from interface 1", "new_bonds_angstrom": {"Ga4–O104": 1.89, "Ga5–Zn34": 2.38, "Ga5–O197": 2.06, "In15–O208": 2.28, "Zn46–O259": 2.03, "Zn64–O259": 2.19, "O94–Al185": 1.95, "Al161–O218": 2.26}, "broken_bonds_angstrom": {"Ga5–O259": 3.5, "Ga9–O104": 2.81, "Ga11–O108": 2.69, "In13–O131": 2.86, "Zn24–O104": 3.16, "Zn34–O215": 2.41, "Zn34–O255": 2.69, "Zn41–O208": 2.85, "Zn46–O98": 3.69, "Zn55–O208": 2.8, "Zn64–O90": 2.82}, "atoms_with_a_hole": [{"atom": "Zn34", "which": "1.7 Å from the defect's centre", "place": "0.1 Å into the amorphous Al₂O₃ from interface 1", "bonds_angstrom": {"O222": 1.96, "O203": 2.094, "Ga5": 2.379}, "bond_angles_degrees": [86, 89, 174], "iao_charge": 1.32, "Zn 2p shift, eV": {"HSE06": 0.32, "r²SCAN": 0.39, "PBEsol": 0.4}, "parts_of_PBEsol's_shift_eV": {"initial_state": 0.71, "final_state": -0.31}, "change_eV": {"HSE06": 0.09, "r²SCAN": 0.13}, "parts_of_PBEsol's_change_eV": {"initial_state": 0.73, "final_state": -0.56}}, {"atom": "Ga5", "which": "1.7 Å from the defect's centre", "place": "2.2 Å into the amorphous InGaZn₄O₇ from interface 1", "bonds_angstrom": {"O143": 1.88, "O74": 1.894, "O197": 2.059, "Zn34": 2.379}, "iao_charge": 0.32, "Ga 2p shift, eV": {"HSE06": -0.6, "r²SCAN": -0.52, "PBEsol": -0.41}, "parts_of_PBEsol's_shift_eV": {"initial_state": 0.1, "final_state": -0.51}, "change_eV": {"HSE06": -0.88, "r²SCAN": -0.82, "PBEsol": -0.72}, "parts_of_PBEsol's_change_eV": {"final_state": -0.54}}, {"atom": "Al185", "which": "3.2 Å from the defect's centre", "place": "0.3 Å into the amorphous InGaZn₄O₇ from interface 1", "bonds_angstrom": {"O203": 1.692, "O197": 1.763, "O116": 1.782, "O94": 1.952}, "iao_charge": 1.27, "Al 2p shift, eV": {"r²SCAN": 0.08, "PBEsol": 0.1}, "parts_of_PBEsol's_shift_eV": {"initial_state": 0.38, "final_state": -0.28}, "change_eV": {"r²SCAN": 0.3, "PBEsol": 0.28}, "parts_of_PBEsol's_change_eV": {"initial_state": 0.32, "final_state": -0.04}}, {"atom": "O94", "which": "5.1 Å from the defect's centre", "place": "0.6 Å into the amorphous Al₂O₃ from interface 1", "bonds_angstrom": {"Al163": 1.881, "Al157": 1.882, "Al185": 1.952, "Zn48": 2.218}, "iao_charge": -0.93, "O 1s shift, eV": {"HSE06": 1.43, "r²SCAN": 1.38, "PBEsol": 1.29}, "parts_of_PBEsol's_shift_eV": {"initial_state": 1.79, "final_state": -0.5}, "change_eV": {"HSE06": 1.24, "r²SCAN": 1.2, "PBEsol": 1.11}, "parts_of_PBEsol's_change_eV": {"initial_state": 1.32, "final_state": -0.21}}, {"atom": "O74", "which": "2.9 Å from the defect's centre", "place": "3.8 Å into the amorphous InGaZn₄O₇ from interface 1", "bonds_angstrom": {"Ga5": 1.894, "Zn46": 1.912, "Zn49": 2.006, "Zn23": 2.082}, "iao_charge": -1.16, "O 1s shift, eV": {"HSE06": 0.31, "r²SCAN": 0.34, "PBEsol": 0.37}, "parts_of_PBEsol's_shift_eV": {"initial_state": 0.24, "final_state": 0.13}, "change_eV": {"HSE06": -0.15, "r²SCAN": -0.15, "PBEsol": -0.1}, "parts_of_PBEsol's_change_eV": {"initial_state": 0.01, "final_state": -0.11}}], "near_atoms_angstrom": {"Ga5": [-1.17, -1.2], "Zn34": [-0.94, 0.95, 1.03], "O74": [-0.4, -0.39, -2.84], "O114": [1.59, -1.96, 1.5], "O215": [0.87, 2.52, 1.27], "O77": [2.88, 1.01, -0.3], "O203": [-2.66, -0.14, 1.53], "O197": [-2.62, -1.28, -1.05], "O81": [1.51, -2.26, -1.75], "Al185": [-2.72, -1.6, 0.68], "Ga4": [2.45, 1.58, 1.43], "O143": [-2.38, 1.43, -1.91], "O116": [-1.52, -2.74, 1.34], "O222": [-0.96, 1.56, 2.9], "Al180": [0.13, -2.78, 2.11], "O259": [1.18, 2.63, -2.03], "Zn46": [0.7, 1.11, -3.28], "O94": [-4.12, -2.68, 1.52]}, "PBEsol's initial-state changes of the near atoms' lines, with no hole, eV": {"Zn34 2p": 0.73, "O74 1s": 0.01, "O114 1s": -0.2, "O215 1s": -0.27, "O77 1s": 0.05, "O197 1s": 0.6, "O81 1s": -0.03, "Al185 2p": 0.32, "Ga4 2p": -0.38, "O143 1s": -0.54, "O116 1s": -0.14, "O222 1s": 0.53, "Al180 2p": -0.1, "O259 1s": -0.3, "Zn46 2p": 0.05}}], "agreement_of_the_functionals_on_the_changes": {"margin": 0.1, "all methods": {"on_each_atom's_sign": {"agree": 6, "disagree": 0, "too_close_to_tell": 4}, "on_each_pair's_order": {"agree": 39, "disagree": 0, "too_close_to_tell": 6}}, "r²SCAN against HSE06": {"on_each_atom's_sign": {"agree": 7, "disagree": 0, "too_close_to_tell": 3}, "on_each_pair's_order": {"agree": 39, "disagree": 0, "too_close_to_tell": 6}, "mean_difference": -0.013, "mean_absolute_difference_as_percent_of_the_mean_size": 6.2, "mean_absolute_difference_in_changes_between_atoms_as_percent_of_their_mean_size": 6.8}, "PBEsol against HSE06": {"on_each_atom's_sign": {"agree": 6, "disagree": 0, "too_close_to_tell": 4}, "on_each_pair's_order": {"agree": 39, "disagree": 0, "too_close_to_tell": 6}, "mean_difference": -0.02, "mean_absolute_difference_as_percent_of_the_mean_size": 13.8, "mean_absolute_difference_in_changes_between_atoms_as_percent_of_their_mean_size": 14.6}}, "median minutes for one hole on 32 CPUs, with each functional starting from the last one's orbitals": {"PBEsol": 6.7, "r²SCAN": 5.1, "HSE06": 50.2}, "run_times": ["single points of the ground state in VASP, in PBEsol, then r²SCAN, then HSE06, 3 runs (272 to 273 atoms): 3,582 to 5,150 s each on 32 vCPUs (AMD EPYC, Intel Xeon).", "single points with a core hole in VASP, in PBEsol, then r²SCAN, then HSE06, 30 runs (272 to 273 atoms): 2,700 to 10,407 s each on 32 vCPUs (AMD EPYC, Intel Xeon)."]}